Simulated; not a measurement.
{"formula": "TmIrGe", "space_group": "Pnma", "property": "plasma frequency and Fermi velocity", "method": {"name": "r²SCAN", "program": "Our DFT code and BoltzTraP2 26.3.1", "known_error": "In our tests on 28 metals, its plasma frequencies missed the measured ones by 13% in the median and were mostly too high, most of all in the magnets Fe and FeSn, at 1.7 and 2.6 times the measured."}, "notes": ["BoltzTraP2 interpolated the bands from 168 irreducible k-points. The sums over the Fermi surface are at 300 K, without spin–orbit coupling. The plasma frequency is Drude's, unscreened. All electrons are taken to have one mean free path λ, which isn't calculated. Correlations that make electrons heavier are left out.", "The remaining notes are on the crystal's structure and ground state.", "Tm is calculated as trivalent, with its 4f electrons held in the core, so their moment and levels are left out. Its PAW file is pslibrary's, regenerated with an added f projector that was set by agreement with VASP.", "The ground state's values with spin–orbit coupling are our DFT code's without it, plus the changes that VASP finds in r²SCAN, since our DFT code can't add it with our PAW files that hold 4f electrons in the core."], "values": {"plasma_frequency_eV": 2.58, "rms_fermi_velocity_1e5_m_per_s": 3.98, "resistivity_times_mean_free_path_1e-16_ohm_m2": 31.7, "lowest_plasma_frequency_eV": 2.04, "highest_plasma_frequency_eV": 2.83, "resistivity_times_mean_free_path_along_best_axis_1e-16_ohm_m2": 24.7, "resistivity_times_mean_free_path_along_worst_axis_1e-16_ohm_m2": 43.2}, "structure": {"cell": {"a": 6.751, "b": 4.244, "c": 7.546}, "sites": [["Tm", "4c", 0.0071, 0.25, 0.192], ["Ir", "4c", 0.1608, 0.25, 0.5631], ["Ge", "4c", 0.2899, 0.25, 0.887]], "relaxed_in": "r²SCAN", "starting_structure": "a calculated one from the Materials Project"}, "ground_state": {"method": "r²SCAN", "program": "our DFT code", "energy_above_hull_meV_per_atom": 0, "magnetic_order_without_4f_moments": "none"}, "notes_on_the_results": {"notes": ["The plasma frequency is 2.83 eV along b, 2.80 along c and 2.04 along a, with a root mean square of 2.58. On their own k-mesh, these sums have 0.29 states per eV and atom at the Fermi level.", "The resistivity times λ is 24.7 × 10⁻¹⁶ Ω m² along b, 32.2 along c and 43.2 along a, with a harmonic mean of 31.7."]}, "run_times": {"this_property": ["Our DFT code, r²SCAN single point with band energies, 3 runs (12 atoms, 224 k-points): from 14 s (bands at 69 k-points) to 25 s (bands at 168 k-points) on 16 vCPUs (AMD EPYC), summing to 58 s.", "BoltzTraP2, band interpolation and Boltzmann transport, 2 runs (12 atoms, 5 bands): 2 s (69 irreducible k-points) and 4 s (168 irreducible k-points) on 4 vCPUs (AMD EPYC).", "Together these used 16 vCPU-minutes."]}}